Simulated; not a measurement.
{"series": "on several surfaces: TiCl₄ binds at X–H and loses Cl as HCl", "what_changes": "the surface", "about": "These values are gathered from the members' own records, and the series may have further members that aren't given here. A pair of members is compared in the methods that have both. The methods disagree on it if two put it in opposite orders, each by more than any stated margin, and it's otherwise too close to tell if one is within that margin. Signs are counted likewise. A percentage is null where the mean size is within the margin. Agreement between methods doesn't show that they're right.", "quantities": [{"quantity": "the barrier from the lowest earlier minimum on the surface to the saddle, in eV"}, {"quantity": "the largest rise on the whole way from the reactants to the products, any desorption included, in eV"}, {"quantity": "the saddle's energy from the gas, in eV"}, {"quantity": "the adsorption energy, in eV", "methods_and_checks": [{"for": ["AlN(10-10), with one NH₂ on each top Al and one H on each top N", "GaAs(110), with one OH on each top Ga and one H on each top As", "GaN(0001), with OH on three in four of the top Ga atoms and H₂O on the rest", "TiN(111), with a full layer of NH in the places of the next N", "TiN(111), with a full layer of O in the places of the next N, and H on one O in three", "amorphous Al₂O₃ with 7.2 OH per nm²", "amorphous Ta₂O₅ with 4.7 OH per nm²", "hydroxylated MgO(111), with 13.1 bridging OH per nm²", "hydroxylated anatase TiO₂(001), with 4.7 terminal OH per nm²", "hydroxylated bixbyite Y₂O₃(111), with 3.1 bridging OH per nm²", "hydroxylated hexagonal La₂O₃(0001), with 10.0 OH per nm²", "hydroxylated monoclinic HfO₂(-111), with 2.3 terminal OH and 2.3 bridging OH per nm²", "hydroxylated monoclinic ZrO₂(-111), with 4.5 bridging OH per nm²", "hydroxylated rutile SnO₂(110), with 4.7 terminal OH and 4.7 bridging OH per nm²", "hydroxylated wurtzite ZnO(10-10), with 3.0 terminal OH, 3.0 bridging OH and 3.0 H₂O per nm²", "hydroxylated α-Al₂O₃(0001), with 15.3 bridging OH per nm²", "hydroxylated β-Ga₂O₃(010), with 5.8 terminal OH and 5.8 bridging OH per nm²", "zinc-blende ZnS(110), with one H₂S for each top Zn, a third of them split into SH and H", "θ-TaN(0001), with a full layer of NH in the places of the next N"], "about": "Plane-wave PAW DFT on slabs in the DFT code, with no zero-point terms. A learned potential proposed the structures, r²SCAN+rVV10 converged them, and any other method is a single point on those. This sort of step missed our check against measurements. Against 4 measured apparent activation energies, of silanes with silica's OH and of water with Al–CH₃, with zero-point terms added, r²SCAN+rVV10 was off by 0.27 eV on average (31% of their mean size), and too low in 2. On the same structures the error was 0.26 eV (30%) in HSE06-D3(BJ), 0.28 eV (33%) in rev-vdW-DF2, 0.48 eV (56%) in RPBE. Of 5 differences over 0.3 eV between those cases, r²SCAN+rVV10 had the right sign in 3, and was off by 0.45 eV (55%) on average. One reference was measured in supercritical CO₂, and one is our slope through two measured rates. No barrier of a metal precursor, or on a nitride, was checked. As a rough test of energies, one molecule's ligand exchanges in r²SCAN+rVV10 released this share of a whole cycle's measured heat, which includes the film's condensation: 72% for Al₂O₃. RPBE has no dispersion term, so can put a state that dispersion binds, as it does a large adsorbed molecule, far too high. The methods' agreement is therefore also counted without it."}, {"for": ["Ge(100)-(2×1), with one H on each dimer atom", "Ge(111), with one H on each top Ge atom", "Si₀.₅Ge₀.₅(100)-(2×1), with one H on each dimer atom"], "about": "Plane-wave PAW DFT on slabs in the DFT code, with no zero-point terms. A learned potential proposed the structures, r²SCAN+rVV10 converged them, and any other method is a single point on those. This sort of step hasn't been checked against measurements. Where 17 of our saddles' energies from the gas were set against experiments, mostly for small molecules on silicon and metals, r²SCAN+rVV10 was off by 0.38 eV on average (70% of their mean size), and too low in 16. On the same structures the error was 0.30 eV (55%) in rev-vdW-DF2, 0.28 eV (51%) in RPBE. RPBE has no dispersion term, so can put a state that dispersion binds, as it does a large adsorbed molecule, far too high. The methods' agreement is therefore also counted without it. A value “on a cluster” is a hybrid's on the slab, corrected to the named method on a cluster that is cut from it, and so isn't independent of that hybrid's."}, {"for": ["Ge(100)-(2×1), with one OH and one H on each dimer, and every OH on the same side of the row", "Ge(100)-(2×1), with one SH and one H on each dimer, and every SH on the same side of the row", "Si₀.₅Ge₀.₅(100), with OH on each dimer's Si and H on its Ge, on alternate sides of the row"], "about": "Plane-wave PAW DFT on slabs in the DFT code, with no zero-point terms. A learned potential proposed the structures, r²SCAN+rVV10 converged them, and any other method is a single point on those. This sort of step missed our check against measurements. Against 4 measured apparent activation energies, of silanes with silica's OH and of water with Al–CH₃, with zero-point terms added, r²SCAN+rVV10 was off by 0.27 eV on average (31% of their mean size), and too low in 2. On the same structures the error was 0.26 eV (30%) in HSE06-D3(BJ), 0.28 eV (33%) in rev-vdW-DF2, 0.48 eV (56%) in RPBE. Of 5 differences over 0.3 eV between those cases, r²SCAN+rVV10 had the right sign in 3, and was off by 0.45 eV (55%) on average. One reference was measured in supercritical CO₂, and one is our slope through two measured rates. No barrier of a metal precursor, or on a nitride, was checked. As a rough test of energies, one molecule's ligand exchanges in r²SCAN+rVV10 released this share of a whole cycle's measured heat, which includes the film's condensation: 72% for Al₂O₃. RPBE has no dispersion term, so can put a state that dispersion binds, as it does a large adsorbed molecule, far too high. The methods' agreement is therefore also counted without it. A value “on a cluster” is a hybrid's on the slab, corrected to the named method on a cluster that is cut from it, and so isn't independent of that hybrid's."}], "members": [{"member": "AlN(10-10), with one NH₂ on each top Al and one H on each top N", "note": "Its own record lists a doubt.", "r²SCAN+rVV10": -1.65, "HSE06-D3(BJ)": -1.9, "rev-vdW-DF2": -1.34, "RPBE": 0.03, "ωB97M-V": -1.75}, {"member": "GaAs(110), with one OH on each top Ga and one H on each top As", "note": "Its own record lists a doubt.", "r²SCAN+rVV10": -1.16, "HSE06-D3(BJ)": -1.32, "rev-vdW-DF2": -0.96, "RPBE": 0.12, "ωB97M-V": -1.22}, {"member": "GaN(0001), with OH on three in four of the top Ga atoms and H₂O on the rest", "note": "Its own record lists a doubt. In its adsorbed state a bond of the surface's own has already changed.", "r²SCAN+rVV10": -1.51, "HSE06-D3(BJ)": -1.77, "rev-vdW-DF2": -1.27, "RPBE": 0.12, "ωB97M-V": -1.44}, {"member": "Ge(100)-(2×1), with one H on each dimer atom", "r²SCAN+rVV10": -0.43, "HSE06-D3(BJ)": -0.64, "rev-vdW-DF2": -0.35, "RPBE": 0.5, "ωB97M-V on a cluster": -0.6}, {"member": "Ge(100)-(2×1), with one OH and one H on each dimer, and every OH on the same side of the row", "r²SCAN+rVV10": -1.2, "CCSD(T) on a cluster": -1.31, "HSE06-D3(BJ)": -1.28, "rev-vdW-DF2": -1.04, "RPBE": 0.19, "ωB97M-V on a cluster": -1.33}, {"member": "Ge(100)-(2×1), with one SH and one H on each dimer, and every SH on the same side of the row", "r²SCAN+rVV10": -0.48, "HSE06-D3(BJ)": -0.67, "rev-vdW-DF2": -0.38, "RPBE": 0.79, "ωB97M-V on a cluster": -0.6}, {"member": "Ge(111), with one H on each top Ge atom", "r²SCAN+rVV10": -0.3, "HSE06-D3(BJ)": -0.5, "rev-vdW-DF2": -0.29, "RPBE": 0.2, "ωB97M-V on a cluster": -0.44}, {"member": "Si₀.₅Ge₀.₅(100), with OH on each dimer's Si and H on its Ge, on alternate sides of the row", "r²SCAN+rVV10": -0.86, "CCSD(T) on a cluster": -1.01, "HSE06-D3(BJ)": -0.99, "rev-vdW-DF2": -0.73, "RPBE": 0.34, "ωB97M-V on a cluster": -1.02}, {"member": "Si₀.₅Ge₀.₅(100)-(2×1), with one H on each dimer atom", "r²SCAN+rVV10": -0.39, "CCSD(T) on a cluster": -0.56, "HSE06-D3(BJ)": -0.61, "rev-vdW-DF2": -0.34, "RPBE": 0.5, "ωB97M-V on a cluster": -0.56}, {"member": "TiN(111), with a full layer of NH in the places of the next N", "note": "Its own record lists a doubt.", "r²SCAN+rVV10": -1.14, "rev-vdW-DF2": -0.89, "RPBE": -0.28}, {"member": "TiN(111), with a full layer of O in the places of the next N, and H on one O in three", "note": "Its own record lists a doubt.", "r²SCAN+rVV10": -0.91, "rev-vdW-DF2": -0.72, "RPBE": 0.6}, {"member": "amorphous Al₂O₃ with 7.2 OH per nm²", "note": "Its own record lists a doubt. It lies at whichever site of one amorphous patch its own search chose, so a difference from another member can be that of their sites.", "r²SCAN+rVV10": -1.6, "HSE06-D3(BJ)": -1.75, "rev-vdW-DF2": -1.27, "RPBE": 0.39, "ωB97M-V": -1.71}, {"member": "amorphous Ta₂O₅ with 4.7 OH per nm²", "note": "Its own record lists a doubt. It lies at whichever site of one amorphous patch its own search chose, so a difference from another member can be that of their sites.", "r²SCAN+rVV10": -1.23, "HSE06-D3(BJ)": -1.39, "rev-vdW-DF2": -0.99, "RPBE": 0.11, "ωB97M-V": -1.19}, {"member": "hydroxylated MgO(111), with 13.1 bridging OH per nm²", "note": "Its own record lists a doubt. ", "r²SCAN+rVV10": -1.38, "HSE06-D3(BJ)": -1.79, "rev-vdW-DF2": -1.17, "RPBE": 0.27}, {"member": "hydroxylated anatase TiO₂(001), with 4.7 terminal OH per nm²", "note": "Its own record lists a doubt. ", "r²SCAN+rVV10": -0.83, "HSE06-D3(BJ)": -1.03, "rev-vdW-DF2": -0.64, "RPBE": 0.21, "ωB97M-V": -0.86}, {"member": "hydroxylated bixbyite Y₂O₃(111), with 3.1 bridging OH per nm²", "note": "Its own record lists a doubt. A deeper minimum, in which a bond had already parted, isn't counted.", "r²SCAN+rVV10": -3.32, "HSE06-D3(BJ)": -3.69, "rev-vdW-DF2": -2.87, "RPBE": -1.55, "ωB97M-V": -3.45}, {"member": "hydroxylated hexagonal La₂O₃(0001), with 10.0 OH per nm²", "note": "Its own record lists a doubt. In its adsorbed state a bond of the surface's own has already changed. Its largest rise ends at a product far above its lowest.", "r²SCAN+rVV10": -3.57, "HSE06-D3(BJ)": -3.96, "rev-vdW-DF2": -3.09, "RPBE": -1.67, "ωB97M-V": -3.82}, {"member": "hydroxylated monoclinic HfO₂(-111), with 2.3 terminal OH and 2.3 bridging OH per nm²", "note": "Its own record lists a doubt. ", "r²SCAN+rVV10": -1.9, "HSE06-D3(BJ)": -2.11, "rev-vdW-DF2": -1.51, "RPBE": -0.13, "ωB97M-V": -1.98}, {"member": "hydroxylated monoclinic ZrO₂(-111), with 4.5 bridging OH per nm²", "note": "In its adsorbed state a bond of the surface's own has already changed.", "r²SCAN+rVV10": -2.87, "HSE06-D3(BJ)": -3.32, "rev-vdW-DF2": -2.38, "RPBE": -0.74, "ωB97M-V": -3.03}, {"member": "hydroxylated rutile SnO₂(110), with 4.7 terminal OH and 4.7 bridging OH per nm²", "note": "Its own record lists a doubt. Its barrier is out of a deeper well, in which a bond has already changed.", "r²SCAN+rVV10": -1.03, "HSE06-D3(BJ)": -1.23, "rev-vdW-DF2": -0.62, "RPBE": 0.53}, {"member": "hydroxylated wurtzite ZnO(10-10), with 3.0 terminal OH, 3.0 bridging OH and 3.0 H₂O per nm²", "note": "Its own record lists a doubt. In its adsorbed state a bond of the surface's own has already changed. ", "r²SCAN+rVV10": -1.62, "HSE06-D3(BJ)": -1.69, "rev-vdW-DF2": -1.17, "RPBE": 0.15, "ωB97M-V": -1.74}, {"member": "hydroxylated α-Al₂O₃(0001), with 15.3 bridging OH per nm²", "note": "Its own record lists a doubt. Its largest rise ends at a product far above its lowest. Its barrier is out of a deeper well, in which a bond has already changed.", "r²SCAN+rVV10": -1.3, "HSE06-D3(BJ)": -1.55, "rev-vdW-DF2": -1.08, "RPBE": 0.63, "ωB97M-V": -1.33}, {"member": "hydroxylated β-Ga₂O₃(010), with 5.8 terminal OH and 5.8 bridging OH per nm²", "note": "Its own record lists a doubt. Its barrier is out of a deeper well, in which a ligand has passed to the surface.", "r²SCAN+rVV10": -1.85, "HSE06-D3(BJ)": -1.96, "rev-vdW-DF2": -1.5, "RPBE": -0.2, "ωB97M-V": -1.87}, {"member": "zinc-blende ZnS(110), with one H₂S for each top Zn, a third of them split into SH and H", "r²SCAN+rVV10": -0.63, "HSE06-D3(BJ)": -0.82, "rev-vdW-DF2": -0.53, "RPBE": 0.4, "ωB97M-V": -0.7}, {"member": "θ-TaN(0001), with a full layer of NH in the places of the next N", "note": "Its own record lists a doubt.", "r²SCAN+rVV10": -0.97, "rev-vdW-DF2": -0.68, "RPBE": -0.03}], "agreement": {"margin": 0.03, "all methods but RPBE and ωB97M-V on a cluster and CCSD(T) on a cluster": {"on_each_member's_sign": {"agree": 25, "disagree": 0}, "on_each_pair's_order": {"agree": 278, "disagree": 11, "too_close_to_tell": 11}}, "all methods": {"on_each_member's_sign": {"agree": 6, "disagree": 17, "too_close_to_tell": 2}, "on_each_pair's_order": {"agree": 214, "disagree": 72, "too_close_to_tell": 14}}, "rev-vdW-DF2 against r²SCAN+rVV10": {"on_each_member's_sign": {"agree": 25, "disagree": 0}, "on_each_pair's_order": {"agree": 281, "disagree": 6, "too_close_to_tell": 13}, "mean_difference": 0.253, "mean_absolute_difference_as_percent_of_the_mean_size": 18.5, "mean_absolute_difference_in_changes_between_members_as_percent_of_their_mean_size": 17.9}, "HSE06-D3(BJ) against r²SCAN+rVV10": {"on_each_member's_sign": {"agree": 22, "disagree": 0}, "on_each_pair's_order": {"agree": 219, "disagree": 4, "too_close_to_tell": 8}, "mean_difference": -0.221, "mean_absolute_difference_as_percent_of_the_mean_size": 15.6, "mean_absolute_difference_in_changes_between_members_as_percent_of_their_mean_size": 11.6}, "ωB97M-V against r²SCAN+rVV10": {"on_each_member's_sign": {"agree": 14, "disagree": 0}, "on_each_pair's_order": {"agree": 88, "disagree": 0, "too_close_to_tell": 3}, "mean_difference": -0.075, "mean_absolute_difference_as_percent_of_the_mean_size": 5.1, "mean_absolute_difference_in_changes_between_members_as_percent_of_their_mean_size": 9.6}, "RPBE against r²SCAN+rVV10": {"on_each_member's_sign": {"agree": 6, "disagree": 17, "too_close_to_tell": 2}, "on_each_pair's_order": {"agree": 219, "disagree": 63, "too_close_to_tell": 18}, "mean_difference": 1.42, "mean_absolute_difference_as_percent_of_the_mean_size": 104.3, "mean_absolute_difference_in_changes_between_members_as_percent_of_their_mean_size": 53.8}, "ωB97M-V on a cluster against r²SCAN+rVV10": {"on_each_member's_sign": {"agree": 6, "disagree": 0}, "on_each_pair's_order": {"agree": 14, "disagree": 0, "too_close_to_tell": 1}, "mean_difference": -0.148, "mean_absolute_difference_as_percent_of_the_mean_size": 24.3, "mean_absolute_difference_in_changes_between_members_as_percent_of_their_mean_size": 6.5}, "CCSD(T) on a cluster against r²SCAN+rVV10": {"on_each_member's_sign": {"agree": 3, "disagree": 0}, "on_each_pair's_order": {"agree": 3, "disagree": 0}, "mean_difference": -0.143, "mean_absolute_difference_as_percent_of_the_mean_size": 17.6, "mean_absolute_difference_in_changes_between_members_as_percent_of_their_mean_size": 7.4}}}, {"quantity": "the reaction energy, in eV", "methods_and_checks": [{"for": ["AlN(10-10), with one NH₂ on each top Al and one H on each top N", "GaAs(110), with one OH on each top Ga and one H on each top As", "GaN(0001), with OH on three in four of the top Ga atoms and H₂O on the rest", "TiN(111), with a full layer of NH in the places of the next N", "TiN(111), with a full layer of O in the places of the next N, and H on one O in three", "amorphous Al₂O₃ with 7.2 OH per nm²", "amorphous InGaZnO₄ with 6.9 OH per nm²", "amorphous Ta₂O₅ with 4.7 OH per nm²", "hydroxylated MgO(111), with 13.1 bridging OH per nm²", "hydroxylated anatase TiO₂(001), with 4.7 terminal OH per nm²", "hydroxylated bixbyite Y₂O₃(111), with 3.1 bridging OH per nm²", "hydroxylated hexagonal La₂O₃(0001), with 10.0 OH per nm²", "hydroxylated monoclinic HfO₂(-111), with 2.3 terminal OH and 2.3 bridging OH per nm²", "hydroxylated monoclinic ZrO₂(-111), with 4.5 bridging OH per nm²", "hydroxylated rutile SnO₂(110), with 4.7 terminal OH and 4.7 bridging OH per nm²", "hydroxylated wurtzite ZnO(10-10), with 3.0 terminal OH, 3.0 bridging OH and 3.0 H₂O per nm²", "hydroxylated α-Al₂O₃(0001), with 15.3 bridging OH per nm²", "hydroxylated β-Ga₂O₃(010), with 5.8 terminal OH and 5.8 bridging OH per nm²", "zinc-blende ZnS(110), with one H₂S for each top Zn, a third of them split into SH and H", "θ-TaN(0001), with a full layer of NH in the places of the next N"], "about": "Plane-wave PAW DFT on slabs in the DFT code, with no zero-point terms. A learned potential proposed the structures, r²SCAN+rVV10 converged them, and any other method is a single point on those. This sort of step missed our check against measurements. Against 4 measured apparent activation energies, of silanes with silica's OH and of water with Al–CH₃, with zero-point terms added, r²SCAN+rVV10 was off by 0.27 eV on average (31% of their mean size), and too low in 2. On the same structures the error was 0.26 eV (30%) in HSE06-D3(BJ), 0.28 eV (33%) in rev-vdW-DF2, 0.48 eV (56%) in RPBE. Of 5 differences over 0.3 eV between those cases, r²SCAN+rVV10 had the right sign in 3, and was off by 0.45 eV (55%) on average. One reference was measured in supercritical CO₂, and one is our slope through two measured rates. No barrier of a metal precursor, or on a nitride, was checked. As a rough test of energies, one molecule's ligand exchanges in r²SCAN+rVV10 released this share of a whole cycle's measured heat, which includes the film's condensation: 72% for Al₂O₃. RPBE has no dispersion term, so can put a state that dispersion binds, as it does a large adsorbed molecule, far too high. The methods' agreement is therefore also counted without it."}, {"for": ["Ge(100)-(2×1), with one H on each dimer atom", "Ge(111), with one H on each top Ge atom", "Si₀.₅Ge₀.₅(100)-(2×1), with one H on each dimer atom"], "about": "Plane-wave PAW DFT on slabs in the DFT code, with no zero-point terms. A learned potential proposed the structures, r²SCAN+rVV10 converged them, and any other method is a single point on those. This sort of step hasn't been checked against measurements. Where 17 of our saddles' energies from the gas were set against experiments, mostly for small molecules on silicon and metals, r²SCAN+rVV10 was off by 0.38 eV on average (70% of their mean size), and too low in 16. On the same structures the error was 0.30 eV (55%) in rev-vdW-DF2, 0.28 eV (51%) in RPBE. RPBE has no dispersion term, so can put a state that dispersion binds, as it does a large adsorbed molecule, far too high. The methods' agreement is therefore also counted without it. A value “on a cluster” is a hybrid's on the slab, corrected to the named method on a cluster that is cut from it, and so isn't independent of that hybrid's."}, {"for": ["Ge(100)-(2×1), with one OH and one H on each dimer, and every OH on the same side of the row", "Ge(100)-(2×1), with one SH and one H on each dimer, and every SH on the same side of the row", "Si₀.₅Ge₀.₅(100), with OH on each dimer's Si and H on its Ge, on alternate sides of the row"], "about": "Plane-wave PAW DFT on slabs in the DFT code, with no zero-point terms. A learned potential proposed the structures, r²SCAN+rVV10 converged them, and any other method is a single point on those. This sort of step missed our check against measurements. Against 4 measured apparent activation energies, of silanes with silica's OH and of water with Al–CH₃, with zero-point terms added, r²SCAN+rVV10 was off by 0.27 eV on average (31% of their mean size), and too low in 2. On the same structures the error was 0.26 eV (30%) in HSE06-D3(BJ), 0.28 eV (33%) in rev-vdW-DF2, 0.48 eV (56%) in RPBE. Of 5 differences over 0.3 eV between those cases, r²SCAN+rVV10 had the right sign in 3, and was off by 0.45 eV (55%) on average. One reference was measured in supercritical CO₂, and one is our slope through two measured rates. No barrier of a metal precursor, or on a nitride, was checked. As a rough test of energies, one molecule's ligand exchanges in r²SCAN+rVV10 released this share of a whole cycle's measured heat, which includes the film's condensation: 72% for Al₂O₃. RPBE has no dispersion term, so can put a state that dispersion binds, as it does a large adsorbed molecule, far too high. The methods' agreement is therefore also counted without it. A value “on a cluster” is a hybrid's on the slab, corrected to the named method on a cluster that is cut from it, and so isn't independent of that hybrid's."}], "members": [{"member": "AlN(10-10), with one NH₂ on each top Al and one H on each top N", "note": "Its own record lists a doubt.", "r²SCAN+rVV10": -0.58, "HSE06-D3(BJ)": -0.99, "rev-vdW-DF2": -0.44, "RPBE": 0.47, "ωB97M-V": -0.83}, {"member": "GaAs(110), with one OH on each top Ga and one H on each top As", "note": "Its own record lists a doubt.", "r²SCAN+rVV10": -0.75, "HSE06-D3(BJ)": -0.97, "rev-vdW-DF2": -0.69, "RPBE": -0.16, "ωB97M-V": -0.91}, {"member": "GaN(0001), with OH on three in four of the top Ga atoms and H₂O on the rest", "note": "Its own record lists a doubt.", "r²SCAN+rVV10": -1.21, "HSE06-D3(BJ)": -1.42, "rev-vdW-DF2": -0.94, "RPBE": 0.01, "ωB97M-V": -1.33}, {"member": "Ge(100)-(2×1), with one H on each dimer atom", "r²SCAN+rVV10": 0.81, "HSE06-D3(BJ)": 0.49, "rev-vdW-DF2": 0.77, "RPBE": 1.22, "ωB97M-V on a cluster": 0.56}, {"member": "Ge(100)-(2×1), with one OH and one H on each dimer, and every OH on the same side of the row", "r²SCAN+rVV10": -0.49, "CCSD(T) on a cluster": -0.77, "HSE06-D3(BJ)": -0.7, "rev-vdW-DF2": -0.45, "RPBE": 0.21, "ωB97M-V on a cluster": -0.77}, {"member": "Ge(100)-(2×1), with one SH and one H on each dimer, and every SH on the same side of the row", "r²SCAN+rVV10": 0.15, "HSE06-D3(BJ)": -0.07, "rev-vdW-DF2": 0.15, "RPBE": 0.7}, {"member": "Ge(111), with one H on each top Ge atom", "r²SCAN+rVV10": 0.87, "HSE06-D3(BJ)": 0.51, "rev-vdW-DF2": 0.82, "RPBE": 1.36, "ωB97M-V on a cluster": 0.59}, {"member": "Si₀.₅Ge₀.₅(100), with OH on each dimer's Si and H on its Ge, on alternate sides of the row", "r²SCAN+rVV10": -0.48, "HSE06-D3(BJ)": -0.67, "rev-vdW-DF2": -0.48, "RPBE": -0.04}, {"member": "Si₀.₅Ge₀.₅(100)-(2×1), with one H on each dimer atom", "r²SCAN+rVV10": 1.08, "CCSD(T) on a cluster": 0.8, "HSE06-D3(BJ)": 0.72, "rev-vdW-DF2": 1.03, "RPBE": 1.51, "ωB97M-V on a cluster": 0.8}, {"member": "TiN(111), with a full layer of NH in the places of the next N", "note": "Its own record lists a doubt.", "r²SCAN+rVV10": -0.82, "rev-vdW-DF2": -0.69, "RPBE": 0.37}, {"member": "TiN(111), with a full layer of O in the places of the next N, and H on one O in three", "note": "Its own record lists a doubt. In RPBE another of its products lies lower.", "r²SCAN+rVV10": -0.53, "rev-vdW-DF2": -0.4, "RPBE": 0.58}, {"member": "amorphous Al₂O₃ with 7.2 OH per nm²", "note": "Its own record lists a doubt. It lies at whichever site of one amorphous patch its own search chose, so a difference from another member can be that of their sites.", "r²SCAN+rVV10": -0.95, "HSE06-D3(BJ)": -1.19, "rev-vdW-DF2": -0.82, "RPBE": -0.23, "ωB97M-V": -1.12}, {"member": "amorphous InGaZnO₄ with 6.9 OH per nm²", "note": "Its own record lists a doubt. It lies at whichever site of one amorphous patch its own search chose, so a difference from another member can be that of their sites.", "r²SCAN+rVV10": -1.23, "HSE06-D3(BJ)": -1.31, "rev-vdW-DF2": -0.9, "RPBE": 0.14, "ωB97M-V": -1.32}, {"member": "amorphous Ta₂O₅ with 4.7 OH per nm²", "note": "Its own record lists a doubt. In RPBE another of its products lies lower. It lies at whichever site of one amorphous patch its own search chose, so a difference from another member can be that of their sites.", "r²SCAN+rVV10": -0.94, "HSE06-D3(BJ)": -1.08, "rev-vdW-DF2": -0.76, "RPBE": 0.25, "ωB97M-V": -0.99}, {"member": "hydroxylated MgO(111), with 13.1 bridging OH per nm²", "note": "Its own record lists a doubt. ", "r²SCAN+rVV10": -1.61, "HSE06-D3(BJ)": -2.05, "rev-vdW-DF2": -1.48, "RPBE": -0.54}, {"member": "hydroxylated anatase TiO₂(001), with 4.7 terminal OH per nm²", "note": "Its own record lists a doubt. In RPBE another of its products lies lower. ", "r²SCAN+rVV10": -0.54, "HSE06-D3(BJ)": -0.73, "rev-vdW-DF2": -0.3, "RPBE": 0.65, "ωB97M-V": -0.65}, {"member": "hydroxylated bixbyite Y₂O₃(111), with 3.1 bridging OH per nm²", "note": "Its own record lists a doubt. A deeper minimum, in which a bond had already parted, isn't counted.", "r²SCAN+rVV10": -1.97, "HSE06-D3(BJ)": -2.42, "rev-vdW-DF2": -1.65, "RPBE": -0.77, "ωB97M-V": -2.14}, {"member": "hydroxylated hexagonal La₂O₃(0001), with 10.0 OH per nm²", "note": "Its own record lists a doubt. Its largest rise ends at a product far above its lowest.", "r²SCAN+rVV10": -2.4, "HSE06-D3(BJ)": -2.78, "rev-vdW-DF2": -2.06, "RPBE": -0.97, "ωB97M-V": -2.52}, {"member": "hydroxylated monoclinic HfO₂(-111), with 2.3 terminal OH and 2.3 bridging OH per nm²", "note": "Its own record lists a doubt. ", "r²SCAN+rVV10": -1.79, "HSE06-D3(BJ)": -2.09, "rev-vdW-DF2": -1.43, "RPBE": -0.38, "ωB97M-V": -1.96}, {"member": "hydroxylated monoclinic ZrO₂(-111), with 4.5 bridging OH per nm²", "r²SCAN+rVV10": -1.94, "HSE06-D3(BJ)": -2.42, "rev-vdW-DF2": -1.63, "RPBE": -0.67, "ωB97M-V": -2.17}, {"member": "hydroxylated rutile SnO₂(110), with 4.7 terminal OH and 4.7 bridging OH per nm²", "note": "Its own record lists a doubt. Its barrier is out of a deeper well, in which a bond has already changed.", "r²SCAN+rVV10": -0.51, "HSE06-D3(BJ)": -0.78, "rev-vdW-DF2": -0.24, "RPBE": 0.38}, {"member": "hydroxylated wurtzite ZnO(10-10), with 3.0 terminal OH, 3.0 bridging OH and 3.0 H₂O per nm²", "note": "Its own record lists a doubt. ", "r²SCAN+rVV10": -0.97, "HSE06-D3(BJ)": -1.1, "rev-vdW-DF2": -0.64, "RPBE": 0.21, "ωB97M-V": -1.2}, {"member": "hydroxylated α-Al₂O₃(0001), with 15.3 bridging OH per nm²", "note": "Its own record lists a doubt. Its largest rise ends at a product far above its lowest. Its barrier is out of a deeper well, in which a bond has already changed.", "r²SCAN+rVV10": -1.33, "HSE06-D3(BJ)": -1.62, "rev-vdW-DF2": -1.17, "RPBE": -0.14, "ωB97M-V": -1.46}, {"member": "hydroxylated β-Ga₂O₃(010), with 5.8 terminal OH and 5.8 bridging OH per nm²", "note": "Its own record lists a doubt. Its barrier is out of a deeper well, in which a ligand has passed to the surface.", "r²SCAN+rVV10": -1.41, "HSE06-D3(BJ)": -1.53, "rev-vdW-DF2": -1.06, "RPBE": 0.11, "ωB97M-V": -1.58}, {"member": "zinc-blende ZnS(110), with one H₂S for each top Zn, a third of them split into SH and H", "r²SCAN+rVV10": -0.08, "HSE06-D3(BJ)": -0.31, "rev-vdW-DF2": -0.04, "RPBE": 0.55, "ωB97M-V": -0.2}, {"member": "θ-TaN(0001), with a full layer of NH in the places of the next N", "note": "Its own record lists a doubt.", "r²SCAN+rVV10": -0.85, "rev-vdW-DF2": -0.54}]}]}